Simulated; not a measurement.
{"formula": "Th6Mg23", "space_group": "Fm-3m", "property": "surface energy and work function", "of": {"face": "(1 1 0)", "terminations": ["2 Mg, with 2 Th at 0.28 Å beneath it as cut", "Th2Mg11, with 2 Mg at 1.60 Å beneath it as cut"]}, "method": {"name": "r²SCAN on a slab", "program": "dft", "known_error": "In our r²SCAN tests, work functions were 0.2 eV too low on average and up to 0.7 (37 faces of 16 crystals), and five elements' mean surface energies within 21% of measurement; compounds' are untested."}, "notes": ["The surface stress is rough: in our test on one face of a metal, it went from 0.8 to 1.9 N/m with the mesh and the thickness.", "The cut breaks 22.2 Mg–Mg (2.92 to 3.43 Å), 13.8 Th–Mg (3.46 to 3.69 Å) and 4.2 Th–Th (3.75 Å) bonds per nm², for the two new faces together.", "The slab's two sides differ, so its energy and stress are their means, and any pair of numbers is in the order of the terminations.", "The slab is bare and stoichiometric. A learned potential (PET-OMat) chose its cut and starting positions, from which r²SCAN relaxed it, with its middle held. A reconstruction may have been missed, and no other thickness was tried.", "The values leave out spin–orbit coupling."], "values": {"mean_surface_energy_J_per_m2": 0.97, "work_function_eV": [3.52, 3.6], "mean_tensile_surface_stress_averaged_over_directions_N_per_m": 0.9, "outer_atoms_move_out_from_slab_middle_A": [{"Mg": 0.07}, {"Th": -0.25, "Mg": {"least": -0.14, "greatest": 0.34}}]}, "structure": {"cell": {"a": 14.291}, "sites": [["Th", "24e", 0.3142, 0, 0], ["Mg", "4a", 0, 0, 0], ["Mg", "24d", 0, 0.25, 0.25], ["Mg", "32f", 0.1199, 0.1199, 0.1199], ["Mg", "32f", 0.3292, 0.3292, 0.3292]], "relaxed_in": "r²SCAN", "starting_structure": "a calculated one from the Materials Project", "slab": {"atoms": 87, "thickness_A": 15.2, "surface_cell": {"a": 10.11, "b": 14.29, "gamma": 90.0}}}, "ground_state": {"method": "r²SCAN", "program": "dft", "energy_above_hull_meV_per_atom": 0, "magnetic_order": "none"}, "notes_on_the_results": {"notes": ["Another cut of this face gives 0.98 J/m², as the mean of its two sides.", "Another cut of this face gives 1.05 J/m²."]}, "run_times": {"this_property": ["The learned potential PET-OMat, first guess at the structure, which DFT may not use (29 atoms): 11 s on 4 vCPUs (AMD EPYC).", "The learned potential PET-OMat, screening and relaxations of candidate slabs, 4 runs: from 1.8 min (at most 112 atoms, 1 face) to 6.0 min (at most 192 atoms, 3 faces) on 16 vCPUs (AMD EPYC), summing to 12 min.", "r²SCAN relaxation in a fixed cell, 7 runs (cell with vacuum): from 46 s (58 atoms, 16 k-points, 6 steps) to 5.8 min (87 atoms, 12 k-points, 6 steps) on 16 vCPUs, summing to 22 min.", "r²SCAN single point, 10 runs: from 41 s to 2.2 min (both of those: 58 atoms, 36 k-points, cell with vacuum) on 16 vCPUs, summing to 13 min.", "Together these used 13 vCPU-hours.", "These runs were for 7 cuts of its faces together."]}}